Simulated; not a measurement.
{"formula": "K2SnSe3", "space_group": "P-1", "property": "Mössbauer parameters", "of": {"nucleus": "119Sn"}, "method": {"name": "r²SCAN+rVV10", "program": "dft", "known_error": "In our tests its isomer shifts missed 27 measured ones by 0.12 mm/s on average, and its splittings were typically a quarter off, and too large for tin(II)."}, "notes": ["The parameters are for atoms at rest. Velocities are for the γ ray of 23.87 keV. The splitting has the sign of eQVzz, for the excited level's tabulated quadrupole moment Q of −132 mb (Stone, IAEA, INDC(NDS)-0833, 2021).", "The isomer shift is against CaSnO₃ or SnO₂, from the density at the nucleus by a straight line that is fitted to the measured shifts of 27 sites. How well it ranks similar crystals hasn't been tested.", "Spin–orbit coupling is left out, which can move the gradients at and beside Sn. In our tests it moved some heavy elements' by next to nothing, and Bi's in Bi₂Se₃ by over half.", "Where the asymmetry is near 1, the signs and Vzz's axis say little.", "The remaining notes are on the crystal's structure and ground state.", "A real form can lie above another if it is made at high pressure or temperature. DFT can also misrank two forms, as r²SCAN puts rutile above anatase, and hcp Co above bcc.", "The gap in r²SCAN+rVV10 is typically 20 to 30% too narrow, by our tests."], "caution": "The crystal's structure or ground state is in some doubt; see the notes after the results.", "structure": {"cell": {"a": 6.83, "b": 7.545, "c": 8.573, "alpha": 75.65, "beta": 75.42, "gamma": 67.86}, "sites": [["K", "2i", 0.1094, 0.2087, 0.1071], ["K", "2i", 0.3673, 0.5247, 0.3121], ["Sn", "2i", 0.3464, 0.065, 0.6908], ["Se", "2i", 0.1438, 0.4097, 0.7123], ["Se", "2i", 0.2698, 0.9448, 0.4578], ["Se", "2i", 0.3616, 0.8067, 0.9356]], "relaxed_in": "r²SCAN+rVV10", "starting_structure": "a calculated one from the Materials Project"}, "values": {"sites": {"Sn": {"isomer_shift_mm_per_s": 1.51, "quadrupole_splitting_mm_per_s": 1.13, "Vzz_1e21_V_per_m2": 11.8, "asymmetry": 0.99}}}, "ground_state": {"method": "r²SCAN+rVV10", "program": "dft", "energy_above_hull_meV_per_atom": 8, "magnetic_order": "none"}, "notes_on_the_results": {"notes": ["At Sn the asymmetry is so near 1 that the quadrupole splitting and Vzz have no sign.", "By Löwdin's projections, Sn's valence shell holds 1.23 s and 2.12 p electrons, of which the p orbital along the axis of Vzz holds 0.73 electrons, and the two across it 0.69 each on average. These counts move charge from anions to cations, so they compare only between sites with like neighbours, and to about 0.03 electron. In our tests an imbalance of under 0.2 electron followed the gradient poorly. In a few test crystals an s electron was worth about +3.6 mm/s of shift, and a p electron −0.4.", "The remaining notes are on the crystal's structure and ground state.", "The crystal lies 8 meV per atom above another structure of this formula, one built by analogy with a form of K₂SnTe₃, in space group Cmce."]}, "run_times": {"this_property": ["r²SCAN+rVV10 single point with electric field gradients (12 atoms, 120 k-points): 16 s on 16 vCPUs (AMD EPYC).", "r²SCAN+rVV10 single point (12 atoms, 120 k-points): 19 s on 16 vCPUs (AMD EPYC).", "Together these used 9.3 vCPU-minutes."]}}